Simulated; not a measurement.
{"formula": "Tl2AgI3", "space_group": "R-3", "property": "dielectric response", "method": {"name": "r²SCAN perturbation theory for the field, and r²SCAN+rVV10 finite displacements for the vibrations, at 0 K", "program": "dft", "known_error": "In our tests against measurements, in r²SCAN, electronic permittivities over 5, in transition metals' compounds, were typically 16% too high (12 crystals), and static ones under 20 in those compounds were 13% off (10, mostly measured at room temperature)."}, "notes": ["The indices and the reflectance, at normal incidence, hold well below the gap and above the vibrations, and the polarisability is by Clausius and Mossotti's relation. A single permittivity is a mean over directions, and the single index and the reflectance follow from the mean electronic permittivity. The principal indices are listed lowest first, and the birefringence is their spread.", "Tensors have x along a and y in the plane of a and b, and a Born tensor is that of the atom at its site's listed position, with a row for each direction of the field. An element's sites are numbered in the structure's order.", "The listed frequencies are harmonic, at Γ and transverse, with each degenerate set given once. Stability away from Γ wasn't calculated.", "The values leave out spin–orbit coupling.", "The remaining notes are on the crystal's structure and ground state.", "r²SCAN+rVV10 puts Cu's and Ag's filled d levels too high, so such a compound's gap is typically 1 to 2 eV too narrow, and can close.", "With spin–orbit coupling a gap in r²SCAN+rVV10 is usually too narrow, so it needn't be nearer the real one than the gap without."], "caution": "The crystal's structure or ground state is in some doubt; see the notes after the results.", "values": {"static_permittivity": 19.2, "electronic_permittivity": 6.3, "ionic_permittivity": 12.9, "refractive_index": 2.51, "principal_refractive_indices": [2.501, 2.501, 2.531], "birefringence": 0.031, "reflectance_below_the_gap": 0.185, "electronic_polarisability_Å3_per_formula_unit": 31.4, "static_permittivity_tensor": [[20.0, 0, 0], [0, 20.0, 0], [0, 0, 17.4]], "electronic_permittivity_tensor": [[6.25, 0, 0], [0, 6.25, 0], [0, 0, 6.41]], "born_charges_e": [{"site": "Tl", "mean": 2.19, "tensor": [[2.3, 0.18, -0.05], [0.12, 2.15, 0.21], [-0.06, 0.13, 2.11]]}, {"site": "Ag1", "mean": 1.56, "tensor": [[1.52, -0.1, 0], [0.1, 1.52, 0], [0, 0, 1.64]]}, {"site": "Ag2", "mean": 1.2, "tensor": [[1.14, -0.03, 0], [0.03, 1.14, 0], [0, 0, 1.31]]}, {"site": "I1", "mean": -2.17, "tensor": [[-2.27, 0.01, 0], [-0.01, -2.27, 0], [0, 0, -1.98]]}, {"site": "I2", "mean": -1.84, "tensor": [[-1.89, -0.02, 0], [0.02, -1.89, 0], [0, 0, -1.74]]}, {"site": "I3", "mean": -1.87, "tensor": [[-1.92, 0.06, -0.08], [0.06, -1.78, -0.09], [-0.08, -0.02, -1.91]]}], "infrared_active_frequencies_cm-1": [27, 29, 31, 37, 38, 42, 45, 46, 55, 61, 62, 66, 68, 75, 81, 98, 107, 131], "permittivity_that_each_adds": [0.89, 0.0, 0.43, 0.32, 0.63, 0.08, 2.11, 1.33, 4.49, 1.78, 0.03, 0.19, 0.21, 0.04, 0.01, 0.24, 0.0, 0.08], "other_optical_frequencies_cm-1": [28, 31, 31, 35, 36, 41, 43, 50, 56, 65, 65, 75, 81, 99, 103, 130], "highest_polar_longitudinal_frequency_cm-1": 134}, "structure": {"cell": {"a": 10.412, "c": 19.757}, "sites": [["Tl", "18f", 0.032, 0.4059, 0.076], ["Ag", "3a", 0, 0, 0], ["Ag", "6c", 0, 0, 0.1567], ["I", "3b", 0, 0, 0.5], ["I", "6c", 0, 0, 0.2973], ["I", "18f", 0.0032, 0.2478, 0.9104]], "relaxed_in": "r²SCAN+rVV10", "starting_structure": "a measured one from the Crystallography Open Database"}, "ground_state": {"method": "r²SCAN+rVV10", "program": "dft", "energy_above_hull_meV_per_atom": 0, "magnetic_order": "none"}, "notes_on_the_results": {"notes": ["Of the 12.9 that the ions add to the mean permittivity, 4.49 comes from the vibration at 55 cm⁻¹ (kinetic energy 58% I and 32% Tl), 2.11 from that at 45 cm⁻¹ (48% Tl, 28% I and 24% Ag) and 1.78 from that at 61 cm⁻¹ (55% Ag and 38% I). The lowest vibration that adds 0.1 or more is at 27 cm⁻¹ (80% Tl and 10% I), and adds 0.89. The polar vibrations' mean frequency, weighted by what each adds and taken over inverse squares, is 46 cm⁻¹.", "The lowest optical vibration's kinetic energy is 80% Tl and 10% I, and the highest one's 53% Ag and 47% I.", "The structure's symmetry forbids piezoelectricity.", "The remaining notes are on the crystal's structure and ground state.", "The ground state's band edges weren't searched for again with spin–orbit coupling, so its gap with that may be too wide."]}, "run_times": {"this_property": ["r²SCAN+rVV10 finite-difference Γ-point phonons with their ground state (18 atoms, 3×3×3 k-mesh): 88 s on 16 vCPUs (AMD EPYC).", "r²SCAN DFPT permittivity and Born charges with their ground state (18 atoms, 3×3×3 k-mesh, further k-points of its own for the field's response): 69 s on 16 vCPUs (AMD EPYC).", "Together these used 42 vCPU-minutes."]}}